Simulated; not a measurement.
{"formula": "PdUCl6", "space_group": "C2/m", "property": "magnetic ordering temperature, exchange couplings and magnons", "method": {"name": "r²SCAN+rVV10 fit to collinear orders' energies, with a classical Monte Carlo", "program": "The DFT code and UppASD 6.0.2", "known_error": "On insulators in our tests, it came within a quarter of the measured ordering temperature for 8 of 17, and was mostly too high."}, "notes": ["These values belong to the calculated collinear order, which may well not be the real one, and another order would have others.", "The couplings are from the energies of collinear orders, with the relaxed crystal held. 22 runs were made, in cells of up to 32 atoms. The k-meshes have 24 to 100 points. The order's distortion, which is averaged out of the structure, is left out of these runs too. It lowers the calculated order, so the model can understate that order's stability and its ordering temperature.", "The Curie–Weiss temperature is much rougher than an ordering temperature, and can have the wrong sign where couplings compete.", "With the same couplings, quantum spins S would have mean-field and Curie–Weiss temperatures (S + 1)/S times as large as these classical ones.", "The remaining notes are on the crystal's structure and ground state.", "A partly filled 5f shell has several states in r²SCAN, and a calculation can end in one that is up to 0.1 eV per atom above the lowest, with another gap and another ranking of the magnetic orders. In our tests against measurement, r²SCAN bound uranium's fluorides and chlorides too strongly, by 0.06 to 0.24 eV per atom, and most at its highest valences.", "The ground state's moments on uranium are the spins alone, without the orbital moments that spin–orbit coupling brings. The real moments on uranium, and their order, may be quite different, or they may vanish.", "r²SCAN puts the filled 5f levels of uranium too high and the empty ones too low, so the real gap may be much wider than r²SCAN's, as it was by 1.5 to 2 eV in our tests of three dioxides.", "r²SCAN+rVV10 can choose the wrong magnetic order, or give one to a crystal that really has none."], "caution": "Some of these results are doubtful; see the notes after them.", "values": {"neel_temperature_K": null}, "structure": {"cell": {"a": 6.457, "b": 10.915, "c": 7.021, "beta": 122.88}, "sites": [["Pd", "2a", 0, 0, 0], ["U", "2c", 0, 0, 0.5], ["Cl", "4i", 0.4608, 0, 0.7304], ["Cl", "8j", 0.0005, 0.1662, 0.24]], "relaxed_in": "r²SCAN+rVV10", "starting_structure": "a calculated one from the Alexandria database"}, "ground_state": {"method": "r²SCAN+rVV10", "program": "dft", "energy_above_hull_meV_per_atom": 49, "magnetic_order": "antiferromagnetic"}, "notes_on_the_results": {"notes": ["Because of the f moments of U, none of the figures below is given as a value.", "They are fitted to E = −Σ J e·e over pairs of unit vectors, so a positive J favours parallel spins. There are 11 couplings, out to 7.0 Å, which take in those of longer bonds. Of the couplings, 8 are too small to tell from none, and taken as none. The fit misses the energies by 0.53 meV per spin, where those energies span 38 meV per spin. So large a misfit could hide weak couplings that matter, so the results are rough. The spins are Pd 1.0 and U 1.0 μB, by the orders' net moments. Spin–orbit coupling is left out, and the functional describes the f moments of U badly, so what follows may be far from the truth.", "The chief couplings in meV, each with the first atom's number of such neighbours and how their spins lie: Pd–U +6.0 (2 at 3.51 Å, half opposed), −7.7 (2 at 5.42 Å, opposed); Pd–Pd −16.7 (2 at 7.02 Å, opposed).", "All of one atom's couplings add up to: Pd +48.8, U +15.3 meV. In such a sum each counts as positive where it favours this order. In the model, parallel spins lie 26 meV per spin above this order, with the structure held.", "Cooled in UppASD, the model ends in a spiral or canted state, 0.54 meV per spin below this order. That gain is 3.3% of the cooled state's energy. In that state the Pd–U pairs at 3.51 Å that are opposed in this order have a mean cosine of +0.18, and the Pd–U pairs at 3.51 Å that are parallel in this order have a mean cosine of +0.18. The gain is under twice what the fit misses its own energies by, so it doesn't show which state is really lower.", "In a classical Monte Carlo (UppASD) the cooled state orders at 45 K, against 153 K in mean field. That state isn't the collinear order that was calculated. In one direction its order has next to no stiffness, since its layers or chains are hardly coupled or since couplings cancel, and a lone layer or chain of such spins never quite orders. So the Monte Carlo's figure is only an estimate: the temperature at which the order spreads across the finite sample that was simulated, or across one of its layers. Whether and where the real crystal orders would depend on its anisotropy and on quantum fluctuations, which are left out. The Curie–Weiss temperature is −77 K for these classical spins.", "The remaining notes are on the crystal's structure and ground state.", "In its magnetic order, a distortion shifts atoms by up to 0.02 Å, which is averaged out in the structure that is given."]}, "run_times": {"this_property": ["r²SCAN+rVV10 single point, 20 runs (spin-polarised): from 10 s (16 atoms, 48 k-points) to 67 s (32 atoms, 36 k-points) on 16 vCPUs, summing to 8.3 min.", "r²SCAN+rVV10 single point, 2 runs (8 atoms, 100 k-points, spin-polarised): 22 s each on 4 vCPUs (Intel Xeon).", "UppASD, classical Heisenberg Monte Carlo temperature scan with the model's ground state (8 spins and 20 couplings per cell, supercells of some thousands of spins): 56 s on 16 vCPUs (Intel Xeon).", "Together these used 2.5 vCPU-hours."]}}